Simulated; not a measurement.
{"formula": "Ti6VO12", "space_group": "P-1", "property": "Bader charges", "method": {"name": "r²SCAN+U (U = 1.4 eV on Ti and 1 eV on V), with Bader's analysis of the density", "program": "our DFT code", "known_error": "In our tests on over 100 crystals, our DFT code's and VASP's mean charges of an element differed by 0.01 e in the median, and by about 0.3 e at most, in perchlorates, where our DFT code's match a calculation with all the electrons."}, "notes": ["Sites are numbered by element in the order of the structure's list, and are given only where an element's atoms differ by 0.05 e or more.", "A Bader charge is not an oxidation state: in a salt it's usually smaller, and in an alloy it also counts how the atoms share the space.", "Our own script averages the atoms' charges, and gives any maximum of the density on a bond between two like atoms of a non-metal or metalloid to those atoms.", "The remaining notes are on the crystal's structure and ground state.", "In our tests on oxides, the gap in r²SCAN with a U missed measured ones by 0.5 eV on average, and was about as often too wide as too narrow.", "r²SCAN+U can choose the wrong magnetic order, or give one to a crystal that really has none.", "With a U, an order of the d orbitals can distort a crystal far more than it really does."], "structure": {"cell": {"a": 5.757, "b": 7.556, "c": 9.213, "alpha": 92.82, "beta": 90.02, "gamma": 104.42}, "sites": [["Ti", "2i", 0.1507, 0.468, 0.1348], ["Ti", "2i", 0.1541, 0.9677, 0.6369], ["Ti", "2i", 0.3033, 0.3683, 0.758], ["Ti", "2i", 0.3053, 0.8735, 0.2611], ["Ti", "2i", 0.3875, 0.284, 0.4161], ["Ti", "2i", 0.3883, 0.7801, 0.9158], ["V", "1a", 0, 0, 0], ["V", "1g", 0, 0.5, 0.5], ["O", "2i", 0.038, 0.2752, 0.3981], ["O", "2i", 0.0414, 0.7765, 0.8982], ["O", "2i", 0.0895, 0.1167, 0.8002], ["O", "2i", 0.0915, 0.6257, 0.2996], ["O", "2i", 0.1809, 0.9908, 0.4237], ["O", "2i", 0.1829, 0.4939, 0.9269], ["O", "2i", 0.317, 0.0084, 0.082], ["O", "2i", 0.318, 0.5106, 0.5774], ["O", "2i", 0.4093, 0.3796, 0.2005], ["O", "2i", 0.4163, 0.8795, 0.7011], ["O", "2i", 0.4277, 0.7065, 0.1213], ["O", "2i", 0.4413, 0.194, 0.6181]], "relaxed_in": "r²SCAN+U (U = 1.4 eV on Ti and 1 eV on V)", "starting_structure": "a calculated one from the Alexandria database"}, "values": {"mean_charges_e": {"Ti": 2.22, "V": 1.99, "O": -1.28}, "charges_of_unlike_sites_e": {"Ti1": 2.35, "Ti2": 2.34, "Ti3": 2.11, "Ti4": 2.36, "Ti5": 2.09, "Ti6": 2.09}, "mean_basin_volumes_Å3": {"Ti": 7.6, "V": 8.0, "O": 11.7}}, "ground_state": {"method": "r²SCAN+U", "program": "our DFT code", "energy_above_hull_meV_per_atom": 36, "magnetic_order": "ferromagnetic"}, "notes_on_the_results": {"notes": ["The remaining notes are on the crystal's structure and ground state.", "The crystal's relaxation began in space group R-3 with 19 atoms in the primitive cell, and didn't keep that symmetry."]}, "run_times": {"this_property": ["Our DFT code, r²SCAN+U single point with Bader charges (38 atoms, 105 k-points, spin-polarised): 95 s on 16 vCPUs (AMD EPYC)."]}}